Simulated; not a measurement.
{"formula": "NiP4O11", "space_group": "P-1", "property": "refractive index and optical absorption", "method": {"name": "r²SCAN+U by independent particles, moved to HSE06's gap, without excitons, local fields, phonons or spin–orbit coupling", "program": "dft", "known_error": "We have no test on magnets, and in our tests on 54 other crystals with direct gaps over 1.2 eV, it missed the refractive index measured below the gap by 3% on average."}, "notes": ["In a magnet one shift for all transitions is crude, and those within an ion's own shell, which colour many such crystals, are missing.", "The onsets share the error of HSE06's gap. In our tests on 44 magnetic insulators of 3d metals, HSE06 missed the measured gap, mostly an edge of absorption, by 0.7 eV on average, and was usually too wide.", "The remaining notes are on the crystal's structure and ground state.", "A real form can lie above another if it is made at high pressure or temperature. DFT can also misrank two forms, as r²SCAN puts rutile above anatase, and hcp Co above bcc.", "In our tests on oxides of divalent Mn or Ni, the gap in r²SCAN with a U was mostly too narrow, by up to 1.8 eV.", "r²SCAN+U can choose the wrong magnetic order, or give one to a crystal that really has none."], "caution": "The crystal's structure or ground state is in some doubt; see the notes after the results.", "structure": {"cell": {"a": 9.082, "b": 9.118, "c": 10.604, "alpha": 108.9, "beta": 108.04, "gamma": 91.09}, "sites": [["Ni", "2i", 0.2296, 0.2716, 0.0037], ["Ni", "2i", 0.256, 0.7823, 0.5182], ["P", "2i", 0.0902, 0.9011, 0.257], ["P", "2i", 0.0919, 0.2272, 0.4136], ["P", "2i", 0.0915, 0.4502, 0.2548], ["P", "2i", 0.2399, 0.5725, 0.8892], ["P", "2i", 0.2618, 0.917, 0.0553], ["P", "2i", 0.4139, 0.1088, 0.786], ["P", "2i", 0.435, 0.2498, 0.573], ["P", "2i", 0.442, 0.5915, 0.7268], ["O", "2i", 0.031, 0.7597, 0.5238], ["O", "2i", 0.0607, 0.2008, 0.8103], ["O", "2i", 0.0685, 0.0839, 0.2754], ["O", "2i", 0.0817, 0.3352, 0.1159], ["O", "2i", 0.0878, 0.5203, 0.7557], ["O", "2i", 0.1316, 0.3692, 0.3745], ["O", "2i", 0.1779, 0.8617, 0.1416], ["O", "2i", 0.1953, 0.6, 0.3236], ["O", "2i", 0.1955, 0.0353, 0.9974], ["O", "2i", 0.2023, 0.9099, 0.3945], ["O", "2i", 0.2451, 0.5102, 0.0012], ["O", "2i", 0.2509, 0.2237, 0.5286], ["O", "2i", 0.2617, 0.7584, 0.9354], ["O", "2i", 0.2898, 0.9808, 0.6873], ["O", "2i", 0.313, 0.6476, 0.6381], ["O", "2i", 0.3723, 0.5245, 0.8248], ["O", "2i", 0.3907, 0.2337, 0.9053], ["O", "2i", 0.4059, 0.312, 0.1877], ["O", "2i", 0.436, 0.9707, 0.1513], ["O", "2i", 0.479, 0.4301, 0.6293], ["O", "2i", 0.4886, 0.1955, 0.7029], ["O", "2i", 0.4976, 0.8236, 0.5375]], "relaxed_in": "r²SCAN+U (U = 2.4 eV on Ni)", "starting_structure": "a measured one from the Crystallography Open Database"}, "values": {"refractive_index_at_long_wavelengths": 1.61, "electronic_permittivity": 2.59, "refractive_index_at_589_nm": 1.62, "refractive_index_at_589_nm_by_polarisation": {"at 31° from b": 1.61, "at 29° from c": 1.62, "at 62° from a": 1.63}, "birefringence_at_long_wavelengths": 0.02, "birefringence_at_589_nm": 0.021, "abbe_number": 73, "onset_of_direct_absorption_at_1_per_μm_eV": 6.31, "onset_above_band_gap_eV": 0.44, "onset_of_direct_absorption_at_10_per_μm_eV": 8.71, "direct_absorption_at_589_nm_per_μm": 0, "efficiency_of_an_ideal_solar_cell_0.5_μm_thick_by_direct_absorption_percent": 0.0}, "ground_state": {"method": "r²SCAN+U", "program": "dft", "energy_above_hull_meV_per_atom": 6, "magnetic_order": "ferromagnetic", "kind_of_order_is_decided_in_this_method": false}, "notes_on_the_results": {"notes": ["Every transition is moved up by 1.08 eV, which makes the least direct gap 5.87 eV, as in HSE06. That is also its band gap.", "The transition across r²SCAN+U's least direct gap, at Γ, is forbidden or nearly so: its Kane energy 2|p|²/m is under 0.01 eV. The first transition at that point whose mean Kane energy is 1 eV or more lies 2.41 eV higher.", "Direct absorption that is under 1 per μm, but can still matter in a thick piece, begins at the least direct gap of 5.87 eV.", "Some polarisation reaches 1 per μm at 6.13 eV, and at 6.67 eV all of them do, a spread of 0.54 eV. The first polarisation lies at 54° from c and the last at 38° from c, 83° apart. In between, the strongest absorption falls back to 0.75 per μm, at 6.24 eV.", "Up to 13 eV, the mean ε₂, smoothed by 0.1 eV, has peaks of 0.39 at 7.2 eV and 3.2 at 10.9 eV.", "The remaining notes are on the crystal's structure and ground state.", "The crystal lies 6 meV per atom above another structure of this formula, a measured one (COD 2003539) in space group P2_1/c.", "The magnetic order is undecided, since the lowest states are too close to rank with confidence."]}, "run_times": {"this_property": ["HSE06 single point with band energies (64 atoms, 8 k-points, bands at 7 k-points, spin-polarised): 2.8 min on 32 vCPUs (AMD EPYC).", "r²SCAN+U single point with independent-particle optics (64 atoms, 4×4×4 k-mesh, 407 bands, k·p interpolation between the k-points, spin-polarised): 6.7 min on 16 vCPUs (AMD EPYC).", "r²SCAN+U single point with independent-particle optics (64 atoms, 4×4×4 k-mesh, 1 k-point for the optics, 133 empty bands, spin-polarised): 7.3 min on 16 vCPUs (AMD EPYC).", "Together these used 5.2 vCPU-hours."]}}